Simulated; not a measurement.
{"formula": "SrAg2S2", "space_group": "I4_1/amd", "property": "relaxed structure and formation energy", "method": {"name": "r²SCAN", "program": "dft", "known_error": "On compounds other than oxides and halides in our tests, it missed measured formation enthalpies by 0.06 eV per atom and volumes by 1.6% on average. Its competing phases and elements may have used any of our builds. Put on one zero, their energies agreed within 0.13 meV per atom in nine of ten, but about one magnetic run in fifty ended in another state."}, "notes": ["A learned potential took the relaxation's first steps, and DFT finished it. No distortion of lower symmetry was looked for, except any that an order of spins or orbitals brings, so the crystal may be unstable against one.", "The hull is built from a list of measured and predicted phases of these elements, in the same method. Most of those were relaxed by a learned potential and then loosely by DFT, which in a few left the potential's cell as it was.", "In our tests the cohesive energies of 22 transition metals missed by 0.4 eV per atom on average, and a compound carries its elements' errors in proportion.", "r²SCAN puts Cu's and Ag's filled d levels too high, so such a compound's gap is typically 0.6 to 1.1 eV too narrow, and can close."], "structure": {"origin_choice": 2, "cell": {"a": 6.1, "c": 12.837}, "sites": [["Ag", "8c", 0, 0, 0], ["Sr", "4b", 0, 0.25, 0.375], ["S", "8e", 0, 0.25, 0.1432]], "relaxed_in": "r²SCAN", "before_relaxation": {"source": "a calculated one, made by putting other elements into a structure from the Materials Project or the Crystallography Open Database and relaxing it with the learned potential PET-OMat", "space_group": "I4_1/amd", "origin_choice": 2, "cell": {"a": 6.172, "c": 12.857}, "sites": [["Ag", "8c", 0, 0, 0], ["Sr", "4b", 0, 0.25, 0.375], ["S", "8e", 0, 0.25, 0.1419]]}}, "values": {"formation_energy_eV_per_atom": -1.056, "energy_above_hull_meV_per_atom": 5, "cohesive_energy_eV_per_atom": 3.74, "band_gap_eV": 2.49, "gap_is_direct": true, "least_direct_gap_eV": 2.49, "density_g_per_cm3": 5.11, "volume_Å3_per_atom": 23.88, "magnetic_order": "none", "dimensions_of_bonding": 3, "is_polar": false, "nearest_neighbours_Å": {"Ag–S": 2.39, "Sr–S": 2.98}, "neighbours": {"Ag": "2 S at 2.39 Å (180° apart) and 2 Ag at 3.05 Å", "Sr": "6 S (2 at 2.98 and 4 at 3.06 Å) [SrS₆ octahedron, angles 86 to 94°]", "S": "2 Ag at 2.39 Å (79° apart) and 3 Sr (1 at 2.98 and 2 at 3.06 Å)"}, "shortest_distances_of_other_pairs_Å": {"Ag–Sr": 3.77}, "lowest_mixture_of_other_formulas": [{"formula": "Ag2S", "space_group": "Cmcm", "share_of_atoms": 0.6, "formation_energy_eV_per_atom": -0.125, "structure_is_from": "the Materials Project"}, {"formula": "SrS", "space_group": "Fm-3m", "share_of_atoms": 0.4, "formation_energy_eV_per_atom": -2.464, "structure_is_from": "the Materials Project"}], "energy_above_that_mixture_meV_per_atom": 5}, "notes_on_the_results": {"notes": ["Through its 6 S, Sr shares edges with 4 Sr, and corners with 4 Sr (Sr–S–Sr 171°). That count leaves out Ag.", "The formation energy is relative to fcc Ag, fcc Sr (ferromagnetic in r²SCAN, unlike the real metal; the moments lower that metal by about 8 meV per Sr atom) and orthorhombic S₈.", "Another structure of this formula, one built by analogy in space group P-3m1, lies 4 meV per atom below the crystal, which counts as a tie, and its volume is about 7% smaller.", "No moments survive from a start with parallel spins.", "The band gap is direct, at Γ."]}, "run_times": {"relaxation_and_ground_state": ["r²SCAN single point, 2 runs (10 atoms): 11 s (36 k-points, spin-polarised) and 11 s (144 k-points) on 4 vCPUs (AMD EPYC).", "r²SCAN relaxation (10 atoms, 36 k-points, 4 steps): 10 s on 4 vCPUs (AMD EPYC).", "r²SCAN single point with band energies, 2 runs (10 atoms, 36 k-points): 6 s (bands at 3 k-points) and 10 s (bands at 49 k-points) on 4 vCPUs (AMD EPYC).", "Together these used 3.2 vCPU-minutes."]}}